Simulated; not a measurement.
{"formula": "MoPt12Ga3", "space_group": "P4/mmm", "property": "magnetic ground state among collinear orders", "method": {"name": "r²SCAN", "program": "dft", "known_error": "On metals with no moment on V to Ni or in an f shell in our tests, it told rightly whether a magnet has a net moment or is an antiferromagnet in 4 of 7, gave moments to 7 of 18 that have no magnetic order, and made weak magnets' moments several times too large. Its competing phases and elements may have used any of our builds. Put on one zero, their energies agreed within 0.13 meV per atom in nine of ten, but about one magnetic run in fifty ended in another state."}, "notes": ["The moments are spins alone, and a site's is that within a sphere whose radius is about 0.4 of its atom's shortest bond.", "The values with spin–orbit coupling rest on a further run, with no atom moved and the spins started along c. All the others leave it out.", "The polarisation is averaged over about 0.1 eV.", "r²SCAN can give a metal moments that are too large, or that the real one lacks, and can choose the wrong order."], "caution": "Some of these results are doubtful; see the notes after them.", "structure": {"cell": {"a": 3.921, "c": 15.661}, "sites": [["Mo", "1a", 0, 0, 0], ["Pt", "1c", 0.5, 0.5, 0], ["Pt", "1d", 0.5, 0.5, 0.5], ["Pt", "2h", 0.5, 0.5, 0.2486], ["Pt", "4i", 0, 0.5, 0.1229], ["Pt", "4i", 0, 0.5, 0.3755], ["Ga", "1b", 0, 0, 0.5], ["Ga", "2g", 0, 0, 0.2584]], "relaxed_in": "r²SCAN", "starting_structure": "a calculated one from the Alexandria database"}, "values": {"magnetic_order": "ferromagnetic", "kind_of_order_is_decided_in_this_method": false, "net_moment_μB_per_formula_unit": 0.72, "magnetisation_T": 0.035, "site_moments_μB": {"Mo": 0.65}, "spin_polarisation_at_fermi_level_percent": 6, "with_spin_orbit": {"sizes_of_spin_moments_μB": {"Mo": 0.52}, "net_spin_moment_μB_per_formula_unit": 0.56}, "without_it_on_the_same_k_points": {"sizes_of_spin_moments_μB": {"Mo": 0.5}, "net_spin_moment_μB_per_formula_unit": 0.55}, "list_of_orders": [{"order": "spins opposed in none of the Mo–Mo pairs at 3.92 Å and all at 15.66 Å", "energy_meV_per_magnetic_atom": -0.5}, {"order": "parallel spins", "energy_meV_per_magnetic_atom": 0}, {"order": "no moments", "energy_meV_per_magnetic_atom": 16.5}, {"order": "spins opposed in all of the Mo–Mo pairs at 3.92 Å and all at 15.66 Å (0.3 μB on Mo)", "energy_meV_per_magnetic_atom": 19.7}]}, "ground_state": {"method": "r²SCAN", "program": "dft", "energy_above_hull_meV_per_atom": 17}, "notes_on_the_results": {"notes": ["By their coarse meshes of k-points, the list's energies can be several meV off.", "The magnetic order is undecided, since the lowest states are too close to rank with confidence. One of them has opposed spins and no net moment, and the values are for another.", "This is the lowest state found from eight collinear starts. The list's distances and energies, per Mo, are from rougher runs with fewer k-points, on the structure relaxed from parallel spins. With the full k-points, and relaxed only where that promised a gain, the best other state lies 1.2 meV per Mo higher. The list leaves out further states, from +20 up."]}}